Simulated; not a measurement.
{"material": "amorphous SiO₂/largely crystalline HfO₂ with an oxide layer of 50% B and 50% V", "family": "dipole layers between amorphous silica and largely crystalline hafnia", "design": {"dopant": "B", "codopant": "V", "share": 50}, "added_cations_1e14_per_cm2": {"B": 3.63, "V": 3.63}, "method": "Learned potentials made this structure. NEP89 quenched the two films, and PET-MAD relaxed them, and then, with every mass set to 25 u, melted the middle of the stack at 5000 K, held it at 3200 K for 4.5 ps, cooled it to 1400 K in 9 ps and then to 100 K, and relaxed it. r²SCAN at 500 eV (PAW, Γ point, dipole correction) then relaxed it for up to 12 steps, towards 0.12 eV/Å. Atoms tagged 0 stayed where the potentials put them, and those tagged 2 moved as one body. The undoped stacks' and crystalline oxides' values were calculated beforehand in the DFT code, with the same PAW files. A threshold shift is the vacuum step of a blank, which is the same stack with a layer of HfO₂, less this stack's.", "check_against_measurements": "This method missed its check: for six elements, differences between mean shifts were 0.32 V off, where 0.25 was allowed and predicting no change gives 0.44. That supports a large change's direction, and not its size. The other quantities are unchecked. No measured shift was compared for B. No measured shift was compared for V.", "limits": "There is no silicon channel, gate metal or fixed charge, and the layer was put at the interface by hand. The potentials have no explicit long-range electrostatics. PET-MAD's energies favour large dipoles more than r²SCAN's do, so it probably exaggerates differences between layers. The slab's free faces can set its gap. The melt's height is fixed by an assumed volume for each oxide, which the added thickness mostly repeats.", "note": "This is one small glass. Its step scatters from glass to glass by 0.6 to 1.2 V, depending on the layer, so only the mean of many is a prediction. A state's shares are as the DFT code divides it among the atoms, and another division would give other shares.", "zero_of_the_shifts": "The blank only adds HfO₂ to HfO₂, which should shift nothing, yet its vacuum step lies 0.26 ± 0.05 V from that of the stack with no layer, for an unknown cause. So the zero of these shifts is unsure by about that much, and those from the blank were mostly more negative than the measured ones. This layer's mean shift is negative from the blank and positive from the stack with no layer, so the calculation doesn't show which way it moves a threshold.", "threshold_shift_of_all_cells_V": {"mean": -0.164, "standard_error": 0.074, "cells": 119, "mean_from_the_stack_with_no_layer": 0.111}, "r2SCAN": {"vacuum_step_hafnia_less_silica_eV": -1.981, "slab_gap_eV": 2.508, "highest_filled_state_shares": {"O": 0.95, "Si": 0.01, "Hf": 0.01, "V": 0.01, "B": 0.02}, "lowest_empty_state_shares": {"O": 0.25, "Si": 0.01, "Hf": 0.0, "V": 0.73, "B": 0.01}, "threshold_shift_V": 0.566, "largest_force_left_eV_per_angstrom": 0.091, "dopants": {"B": {"effective_coordination_number": 2.88, "oxygen_bond_angstrom": 1.362, "share_of_its_oxygens_on_Si": 0.36, "share_of_its_oxygens_on_Hf": 0.45}, "V": {"effective_coordination_number": 3.94, "oxygen_bond_angstrom": 1.732, "share_of_its_oxygens_on_Si": 0.33, "share_of_its_oxygens_on_Hf": 0.27}}, "Si_O_Si_bridges": 43, "oxygens_on_one_Si": 10, "O_O_bonds": 0}, "structure_from_the_learned_potentials": {"cell_angstrom": [10.5, 10.5, 29.0], "elements": "O O O O O Si Si O Si Si Si O Si Si O O O Si O Si Si O O Si Si Si O O O O O Si O O O O O O O O Si O O O Si O O O O O O O O Si O O O Si Si O Si Si Si O Si O Si O O O O O Hf O O O Hf O Hf O O O O O O O Hf O O O Hf Hf O O O O Hf O O O O O O Hf Hf O Hf O Hf O O Hf O O Hf Hf O O Hf O Hf O Hf O Hf O Hf O O Hf O Hf O O Hf O O O O O O O Hf Hf O O V B O B O B O B O O V O O V O O O O V O O O", "tags": "101011000000111100101101001100010011001110100001010111001011010010110110211222221212112212212221212111111112222111222112211211122212121221211211111111111111111111111111", "positions_angstrom": [[9.781, 7.831, 11.127], [6.463, 9.793, 5.126], [7.214, 7.402, 12.041], [7.145, 3.904, 5.506], [6.037, 5.048, 12.34], [9.574, 0.639, 8.98], [5.062, 9.721, 5.964], [4.737, 3.018, 6.05], [2.286, 0.317, 6.043], [1.471, 7.931, 7.312], [6.609, 5.971, 8.399], [3.157, 4.156, 7.78], [9.637, 4.385, 11.63], [8.832, 7.202, 12.324], [1.044, 7.972, 8.856], [9.047, 2.939, 12.036], [5.326, 6.929, 8.024], [5.747, 4.28, 6.241], [1.924, 8.043, 11.111], [3.699, 2.698, 7.239], [0.53, 8.499, 10.282], [5.072, 3.022, 10.999], [3.79, 0.089, 5.407], [5.509, 3.534, 12.484], [8.681, 3.822, 6.074], [6.807, 9.943, 8.393], [10.422, 10.007, 9.85], [4.481, 9.267, 12.167], [4.597, 8.189, 5.854], [6.177, 4.528, 7.792], [0.676, 4.201, 8.418], [4.062, 2.197, 10.019], [8.748, 3.639, 7.694], [8.982, 10.395, 5.186], [9.01, 5.599, 12.457], [6.725, 5.965, 9.982], [1.889, 9.407, 6.755], [8.011, 6.479, 7.678], [9.942, 2.104, 9.562], [7.935, 0.463, 9.043], [2.185, 4.308, 9.08], [4.516, 2.015, 8.458], [4.822, 0.8, 14.27], [9.978, 0.842, 7.403], [9.97, 1.032, 5.787], [5.452, 10.163, 7.503], [8.366, 7.775, 5.364], [2.631, 3.006, 10.008], [2.732, 6.909, 7.06], [9.398, 7.742, 13.763], [0.962, 0.732, 5.179], [0.968, 0.654, 14.707], [4.03, 0.657, 10.53], [2.887, 6.676, 11.11], [9.45, 2.54, 5.427], [2.49, 1.681, 6.917], [4.526, 6.885, 11.142], [7.912, 9.303, 5.705], [5.237, 10.172, 11.012], [6.031, 9.427, 9.78], [9.066, 6.73, 6.418], [6.071, 6.375, 11.408], [4.341, 6.862, 6.715], [4.889, 5.607, 5.81], [9.477, 7.648, 15.389], [9.337, 5.275, 5.736], [9.768, 3.586, 8.925], [1.529, 4.338, 13.958], [0.046, 7.358, 6.748], [2.519, 5.706, 9.834], [9.219, 4.557, 10.083], [7.828, 9.237, 7.338], [9.516, 9.455, 22.334], [0.526, 3.156, 16.74], [3.994, 3.966, 18.171], [0.129, 0.706, 22.055], [6.848, 7.705, 23.425], [5.696, 2.455, 23.864], [4.257, 2.453, 22.345], [2.888, 9.447, 23.807], [3.913, 8.066, 18.114], [0.444, 5.956, 23.87], [1.57, 2.204, 19.5], [5.697, 5.959, 23.864], [7.304, 0.875, 15.41], [9.191, 2.468, 20.232], [6.849, 4.206, 23.43], [2.887, 5.95, 23.818], [4.069, 9.453, 20.236], [0.13, 4.204, 22.058], [9.514, 2.456, 22.337], [2.788, 7.762, 19.658], [2.851, 0.704, 21.86], [5.377, 4.203, 22.049], [2.888, 2.446, 23.823], [6.101, 9.496, 16.365], [9.515, 5.956, 22.333], [4.038, 2.392, 20.225], [0.445, 2.453, 23.874], [6.696, 5.959, 19.778], [6.766, 9.496, 19.852], [9.955, 6.306, 16.142], [5.464, 2.702, 16.231], [5.271, 9.407, 18.452], [10.2, 6.0, 18.136], [1.608, 10.357, 17.292], [0.071, 9.329, 18.46], [5.378, 7.702, 22.039], [4.26, 5.952, 22.344], [2.854, 7.691, 21.859], [8.136, 2.459, 23.802], [7.783, 7.642, 19.728], [1.148, 7.418, 18.536], [3.536, 5.949, 20.19], [1.597, 7.701, 23.444], [1.595, 4.2, 23.45], [8.104, 4.205, 21.846], [9.177, 7.818, 18.271], [5.174, 2.423, 18.212], [8.104, 0.71, 21.845], [6.845, 0.706, 23.428], [9.264, 6.014, 20.15], [2.796, 0.665, 19.771], [8.136, 9.456, 23.795], [2.804, 4.116, 19.692], [1.523, 9.582, 19.832], [8.051, 0.711, 19.651], [2.852, 4.193, 21.866], [0.446, 9.453, 23.872], [4.261, 9.452, 22.336], [9.63, 2.671, 14.302], [1.597, 0.701, 23.446], [0.04, 8.812, 15.958], [0.132, 7.706, 22.05], [7.785, 4.349, 19.826], [5.697, 9.455, 23.858], [8.136, 5.959, 23.797], [1.004, 4.635, 18.953], [8.107, 7.703, 21.843], [9.298, 9.528, 20.165], [6.65, 7.848, 17.854], [5.375, 0.705, 22.043], [10.412, 2.742, 18.516], [0.976, 2.753, 14.958], [9.608, 0.757, 18.294], [2.999, 9.41, 14.982], [1.514, 9.897, 15.649], [6.811, 0.268, 16.455], [7.951, 8.073, 15.809], [9.09, 2.218, 13.179], [6.746, 2.618, 19.453], [1.615, 4.893, 12.742], [8.968, 4.267, 18.208], [6.957, 8.361, 16.643], [6.552, 2.582, 13.318], [6.812, 0.658, 17.799], [6.911, 0.764, 13.506], [2.536, 5.862, 12.47], [8.587, 0.901, 13.136], [4.713, 9.186, 13.919], [6.462, 9.567, 13.809], [4.8, 7.657, 14.279], [0.754, 4.48, 11.727], [4.162, 0.661, 18.231], [4.447, 2.346, 14.883], [2.937, 2.224, 15.539], [6.341, 0.539, 11.811], [4.246, 3.489, 13.533]]}, "structure_after_r2SCAN": {"cell_angstrom": [10.5, 10.5, 29.0], "elements": "O O O O O Si Si O Si Si Si O Si Si O O O Si O Si Si O O Si Si Si O O O O O Si O O O O O O O O Si O O O Si O O O O O O O O Si O O O Si Si O Si Si Si O Si O Si O O O O O Hf O O O Hf O Hf O O O O O O O Hf O O O Hf Hf O O O O Hf O O O O O O Hf Hf O Hf O Hf O O Hf O O Hf Hf O O Hf O Hf O Hf O Hf O Hf O O Hf O Hf O O Hf O O O O O O O Hf Hf O O V B O B O B O B O O V O O V O O O O V O O O", "tags": "101011000000111100101101001100010011001110100001010111001011010010110110211222221212112212212221212111111112222111222112211211122212121221211211111111111111111111111111", "positions_angstrom": [[9.723, 7.911, 11.07], [6.463, 9.793, 5.126], [7.122, 7.528, 11.965], [7.145, 3.904, 5.506], [5.933, 5.174, 12.325], [9.552, 0.685, 8.973], [5.062, 9.721, 5.964], [4.737, 3.018, 6.05], [2.286, 0.317, 6.043], [1.471, 7.931, 7.312], [6.609, 5.971, 8.399], [3.157, 4.156, 7.78], [9.586, 4.529, 11.6], [8.736, 7.335, 12.256], [1.022, 8.007, 8.845], [8.932, 3.1, 11.966], [5.326, 6.929, 8.024], [5.747, 4.28, 6.241], [1.881, 8.117, 11.086], [3.699, 2.698, 7.239], [0.495, 8.564, 10.252], [5.073, 3.106, 10.922], [3.79, 0.089, 5.407], [5.445, 3.646, 12.406], [8.681, 3.822, 6.074], [6.807, 9.943, 8.393], [10.418, 10.072, 9.836], [4.496, 9.326, 12.177], [4.597, 8.189, 5.854], [6.177, 4.528, 7.792], [0.676, 4.201, 8.418], [4.046, 2.232, 10.004], [8.748, 3.639, 7.694], [8.982, 10.395, 5.186], [8.927, 5.74, 12.408], [6.71, 5.976, 9.982], [1.889, 9.407, 6.755], [8.011, 6.479, 7.678], [9.904, 2.147, 9.575], [7.918, 0.489, 9.029], [2.177, 4.328, 9.067], [4.516, 2.015, 8.458], [4.765, 0.937, 14.254], [9.978, 0.842, 7.403], [9.97, 1.032, 5.787], [5.452, 10.163, 7.503], [8.366, 7.775, 5.364], [2.614, 3.037, 10.01], [2.732, 6.909, 7.06], [9.241, 7.937, 13.68], [0.962, 0.732, 5.179], [0.984, 0.859, 14.474], [4.003, 0.707, 10.549], [2.838, 6.751, 11.058], [9.45, 2.54, 5.427], [2.49, 1.681, 6.917], [4.473, 6.974, 11.052], [7.912, 9.303, 5.705], [5.226, 10.23, 11.008], [6.021, 9.462, 9.791], [9.066, 6.73, 6.418], [6.006, 6.47, 11.354], [4.341, 6.862, 6.715], [4.889, 5.607, 5.81], [9.336, 7.951, 15.299], [9.337, 5.275, 5.736], [9.759, 3.624, 8.928], [1.52, 4.544, 14.01], [0.046, 7.358, 6.748], [2.472, 5.739, 9.815], [9.246, 4.673, 10.034], [7.828, 9.237, 7.338], [9.394, 9.916, 22.262], [0.422, 3.343, 16.661], [3.885, 4.382, 18.047], [0.007, 1.166, 21.982], [6.725, 8.166, 23.353], [5.574, 2.916, 23.792], [4.135, 2.914, 22.272], [2.766, 9.908, 23.734], [3.826, 8.507, 18.046], [0.322, 6.417, 23.798], [1.483, 2.659, 19.451], [5.575, 6.42, 23.792], [7.29, 1.155, 15.331], [9.072, 2.913, 20.164], [6.726, 4.667, 23.358], [2.765, 6.411, 23.746], [3.971, 9.911, 20.166], [0.007, 4.664, 21.985], [9.391, 2.916, 22.264], [2.692, 8.219, 19.575], [2.729, 1.165, 21.787], [5.254, 4.664, 21.976], [2.766, 2.907, 23.751], [5.995, 9.863, 16.305], [9.393, 6.416, 22.261], [3.955, 2.854, 20.145], [0.322, 2.914, 23.802], [6.616, 6.4, 19.728], [6.665, 9.939, 19.806], [9.813, 6.635, 16.096], [5.403, 2.984, 16.104], [5.181, 9.848, 18.399], [10.114, 6.445, 18.075], [1.485, 10.664, 17.106], [-0.019, 9.777, 18.371], [5.256, 8.162, 21.966], [4.137, 6.412, 22.271], [2.732, 8.152, 21.786], [8.013, 2.92, 23.73], [7.699, 8.091, 19.657], [1.054, 7.865, 18.475], [3.428, 6.4, 20.108], [1.474, 8.162, 23.371], [1.472, 4.661, 23.378], [7.982, 4.666, 21.773], [9.086, 8.273, 18.187], [5.074, 2.859, 18.091], [7.982, 1.17, 21.773], [6.723, 1.167, 23.355], [9.179, 6.466, 20.079], [2.714, 1.132, 19.712], [8.013, 9.917, 23.722], [2.728, 4.564, 19.593], [1.434, 10.061, 19.723], [7.961, 1.144, 19.57], [2.73, 4.654, 21.794], [0.323, 9.914, 23.799], [4.139, 9.913, 22.264], [9.62, 2.848, 14.193], [1.474, 1.162, 23.373], [-0.065, 9.108, 15.757], [0.01, 8.167, 21.977], [7.691, 4.788, 19.745], [5.574, 9.916, 23.785], [8.014, 6.42, 23.725], [0.938, 5.06, 18.813], [7.984, 8.164, 21.77], [9.196, 9.965, 20.097], [6.556, 8.261, 17.824], [5.252, 1.166, 21.97], [10.322, 3.195, 18.462], [0.935, 2.919, 14.904], [9.522, 1.187, 18.243], [2.918, 9.54, 14.879], [1.441, 10.118, 15.485], [6.746, 0.615, 16.384], [7.839, 8.416, 15.762], [9.052, 2.371, 13.095], [6.65, 3.078, 19.317], [1.577, 5.037, 12.765], [8.898, 4.711, 18.145], [6.852, 8.729, 16.593], [6.495, 2.725, 13.251], [6.738, 1.033, 17.717], [6.896, 0.933, 13.445], [2.511, 5.972, 12.44], [8.572, 1.047, 13.069], [4.699, 9.34, 13.936], [6.446, 9.756, 13.794], [4.865, 7.841, 14.388], [0.692, 4.585, 11.789], [4.067, 1.101, 18.158], [4.371, 2.499, 14.806], [2.885, 2.384, 15.518], [6.318, 0.649, 11.768], [4.132, 3.545, 13.393]]}, "run_times": ["melt and quench of 2 cells with the learned potential PET-MAD, 64 runs (168 atoms): 3,073 to 8,856 s each on 4 vCPUs (AMD EPYC, Intel Xeon).", "r²SCAN relaxation, 128 runs (168 atoms): 133 to 904 s each on 16 vCPUs (AMD EPYC, Intel Xeon).", "HSE06 single point, 4 runs (168 atoms): 426 to 1,150 s each on 16 vCPUs (AMD EPYC, Intel Xeon)."]}